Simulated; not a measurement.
{"formula": "BaCdGeS4", "space_group": "Fdd2", "property": "electric field gradients and quadrupole couplings", "method": {"name": "r²SCAN+rVV10", "program": "dft", "known_error": "In our tests on 74 crystals, 83 quadrupole couplings of various elements lay typically 10% from the measured ones, and within 25% four times in five, though small ones can be far off."}, "notes": ["The gradients are for atoms at rest. Vzz is the tensor's principal value of largest size. A coupling is the size of eQVzz/h, for the isotope's tabulated quadrupole moment Q (Stone, IAEA, INDC(NDS)-0833, 2021). A site's number counts its element's sites in the structure's order.", "The remaining notes are on the crystal's structure and ground state.", "The gap in r²SCAN+rVV10 is typically 20 to 30% too narrow, by our tests."], "caution": "Some of these results are doubtful; see the notes after them.", "structure": {"cell": {"a": 21.247, "b": 21.713, "c": 12.798}, "sites": [["Ba", "8a", 0, 0, 0], ["Ba", "8a", 0, 0, 0.4887], ["Ba", "16b", 0.0035, 0.2483, 0.9942], ["Cd", "16b", 0.0761, 0.3747, 0.2798], ["Cd", "16b", 0.1123, 0.3762, 0.7503], ["Ge", "16b", 0.0664, 0.1253, 0.2067], ["Ge", "16b", 0.1108, 0.1251, 0.7493], ["S", "16b", 0.0257, 0.3748, 0.6223], ["S", "16b", 0.0349, 0.1235, 0.8661], ["S", "16b", 0.0418, 0.1267, 0.3738], ["S", "16b", 0.0498, 0.3753, 0.0922], ["S", "16b", 0.1143, 0.0443, 0.6422], ["S", "16b", 0.1139, 0.207, 0.6445], ["S", "16b", 0.1175, 0.0432, 0.1462], ["S", "16b", 0.1177, 0.2065, 0.144]], "relaxed_in": "r²SCAN+rVV10", "starting_structure": "a calculated one from the Materials Project"}, "values": {"sites": {"Ba1": {"Vzz_1e21_V_per_m2": 6.34, "asymmetry": 0.43, "isotope": "137Ba", "quadrupole_coupling_size_MHz": 36.2, "highest_NQR_line_MHz": 18.6}, "Ba2": {"Vzz_1e21_V_per_m2": 6.76, "asymmetry": 0.89, "isotope": "137Ba", "quadrupole_coupling_size_MHz": 38.6, "highest_NQR_line_MHz": 21.7}, "Ba3": {"Vzz_1e21_V_per_m2": 6.43, "asymmetry": 0.67, "isotope": "137Ba", "quadrupole_coupling_size_MHz": 36.7, "highest_NQR_line_MHz": 19.7}, "Cd1": {"Vzz_1e21_V_per_m2": -9.76, "asymmetry": 0.09}, "Cd2": {"Vzz_1e21_V_per_m2": -9.19, "asymmetry": 0.12}, "Ge1": {"Vzz_1e21_V_per_m2": -2.09, "asymmetry": 0.61, "isotope": "73Ge", "quadrupole_coupling_size_MHz": 9.9, "highest_NQR_line_MHz": 1.6}, "Ge2": {"Vzz_1e21_V_per_m2": -2.13, "asymmetry": 0.67, "isotope": "73Ge", "quadrupole_coupling_size_MHz": 10.1, "highest_NQR_line_MHz": 1.62}, "S1": {"Vzz_1e21_V_per_m2": 12.2, "asymmetry": 0.71, "Vzz_axis": "towards a neighbouring Ge", "isotope": "33S", "quadrupole_coupling_size_MHz": 20.4, "highest_NQR_line_MHz": 11.0}, "S2": {"Vzz_1e21_V_per_m2": 13.4, "asymmetry": 0.46, "Vzz_axis": "towards a neighbouring Ge", "isotope": "33S", "quadrupole_coupling_size_MHz": 22.4, "highest_NQR_line_MHz": 11.6}, "S3": {"Vzz_1e21_V_per_m2": 14.0, "asymmetry": 0.41, "Vzz_axis": "towards a neighbouring Ge", "isotope": "33S", "quadrupole_coupling_size_MHz": 23.4, "highest_NQR_line_MHz": 12.0}, "S4": {"Vzz_1e21_V_per_m2": 12.6, "asymmetry": 0.73, "Vzz_axis": "at 12° to its shortest bond (to Ge)", "isotope": "33S", "quadrupole_coupling_size_MHz": 21.1, "highest_NQR_line_MHz": 11.4}, "S5": {"Vzz_1e21_V_per_m2": 13.0, "asymmetry": 0.57, "Vzz_axis": "towards a neighbouring Ge", "isotope": "33S", "quadrupole_coupling_size_MHz": 21.8, "highest_NQR_line_MHz": 11.5}, "S6": {"Vzz_1e21_V_per_m2": 12.9, "asymmetry": 0.57, "Vzz_axis": "towards a neighbouring Ge", "isotope": "33S", "quadrupole_coupling_size_MHz": 21.7, "highest_NQR_line_MHz": 11.4}, "S7": {"Vzz_1e21_V_per_m2": 12.8, "asymmetry": 0.64, "Vzz_axis": "towards a neighbouring Ge", "isotope": "33S", "quadrupole_coupling_size_MHz": 21.5, "highest_NQR_line_MHz": 11.5}, "S8": {"Vzz_1e21_V_per_m2": 12.8, "asymmetry": 0.63, "Vzz_axis": "towards a neighbouring Ge", "isotope": "33S", "quadrupole_coupling_size_MHz": 21.4, "highest_NQR_line_MHz": 11.4}}}, "ground_state": {"method": "r²SCAN+rVV10", "program": "dft", "energy_above_hull_meV_per_atom": 0, "magnetic_order": "none"}, "notes_on_the_results": {"notes": ["By Löwdin's projections, S2's p orbital along the axis of Vzz holds 1.32 electrons, and the two across it 1.74 each on average; S3's p orbital along the axis of Vzz holds 1.32 electrons, and the two across it 1.74 each on average; S5's p orbital along the axis of Vzz holds 1.33 electrons, and the two across it 1.72 each on average. These counts move charge from anions to cations, so they compare only between sites with like neighbours, and to about 0.03 electron. In our tests such counts followed large changes of a gradient, but not always those of about 10%.", "Where the asymmetry is near 1, Vzz's sign and axis say little."]}, "run_times": {"this_property": ["r²SCAN+rVV10 single point with electric field gradients (56 atoms, 3×3×3 k-mesh): 96 s on 16 vCPUs (Intel Xeon).", "r²SCAN+rVV10 single point (56 atoms, 3×3×3 k-mesh): 56 s on 16 vCPUs (AMD EPYC).", "Together these used 41 vCPU-minutes."]}}